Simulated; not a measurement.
{"property": "hyperfine couplings of a paramagnetic defect, as ESR and ENDOR would see them", "host": "wurtzite GaN", "formula": "GaN", "defect": "Li on a site of Ga next to Mn on a site of Ga", "symbol": "Li_Ga–Mn_Ga", "charge": 1, "spin_S": "1/2", "method": "Every coupling is calculated by DFT, and not measured, in the plane-wave PAW program VASP 6.6.1 (a patched build), with the tensors as in Szász, Hornos, Marsman and Gali (Phys. Rev. B 88, 075202). Each is under its method's name: the screened hybrid HSE06; DD-PBE0, an unscreened hybrid with a share of 1/ε∞ = 0.184 of exact exchange (with ε∞ from r²SCAN in our DFT code); the meta-GGA r²SCAN; or the GGA PBEsol. With less exact exchange a trapped carrier tends to spread further. The cell has 156 sites, on r²SCAN's lattice from our DFT code, with the Γ point alone, a cutoff of 435 eV and the PAW files Ga_d_GW, Li_sv_GW, Mn_pv and N. The starting structure and the spin came from an earlier search over sites, shapes and spins, in r²SCAN and HSE06 in our DFT code. HSE06 relaxed it at that spin, aiming at forces under 0.05 eV/Å. Each method was then made self-consistent at that one structure and spin, from HSE06's orbitals. To show the one k-point's error, which is probably smaller in the hybrids, PBEsol was also run on a 2×2×2 Monkhorst–Pack mesh. The contact term includes VASP's perturbative term for the core's polarisation at Mn and N, which VASP finds with a GGA's potential in every method. It leaves out the frozen core's polarisation at Ga. The calculation is scalar-relativistic, with no spin–orbit coupling, and so has no g shift and no orbital term. It has no vibrations either. Nuclear spins, moments and abundances are from EasySpin's table, after Stone (IAEA INDC(NDS)-0658 and 0650).", "lab_check": "For transition-metal guests' own nuclei, the method missed its check against 28 measured couplings: HSE06's median error in a coupling's size was 39%, with 8 within 30%. DD-PBE0's was 39%, r²SCAN's 51% and PBEsol's 48%. Even the 16 d³ and d⁵ ions of V to Fe, which have little orbital moment, were all too small in size in HSE06, by 30 to 57%. The 5 d⁷ and d⁸ ions of Co, Ni and Cu, whose orbital term is left out, were all too large, by 15 to 216%. For nuclei other than transition-metal guests' own, the method passed its check against 73 measured couplings of 45 centres: HSE06's median error in a coupling's size was 7%, with 65 within 30%. DD-PBE0's was 7%, r²SCAN's 10% and PBEsol's 19%. HSE06's median error in 16 measured quadrupole couplings' sizes was 8%, and 58 of 71 centres had the point group of their source's model. Signs weren't checked, and many of the measured values were read from abstracts or from others' tables. Another 8 measured centres have no finished calculation.", "known_error": "In tests in HSE06 on a few centres, the largest coupling of the atom with the most spin changed by up to 7% in a cell twice as large (5 centres, in SiC, AlN, Si₃N₄ and HfO₂), by up to 3% with a higher cutoff and finer grids (9 centres), and by under 1% when relaxed further (10). In the first two of those tests, weaker couplings changed by up to 11% and 6%. All of those were at the Γ point. For five more centres in smaller cells of InGaZnO₄, In₂O₃ and ZnO, three of them at a mean-value point, the higher cutoff and finer grids changed none by over 4%. In narrower gaps the spin reaches further, and the errors are larger: for Se⁺ in Si, in PBEsol, 512 sites on a mesh changed the nearest Si's coupling by about 20%, and a weaker one by over a factor of two. Each PAW file was tested on a few small radicals or free ions, against all-electron X2C in PySCF in the same functional, with the coupling's operator by our own code. Each isotope below has VASP's error in a for the worst test with s-like spin, and for the worst with pure p or d spin, whose a comes from polarisation alone, where there was such a test. Those errors are percentages of the all-electron HSE06 value, and a positive one lies on the side away from zero. With p or d spin, much of r²SCAN's and PBEsol's difference from HSE06 in a is this error in the core's treatment, so b and the atoms' spins compare the functionals more fairly. The field gradients weren't tested in that way. Quadrupole couplings of B, Zn, Ga, Ge and In may be somewhat off. Searching 61 defects again, with three times the random moves, found a lower state at 7 of their 183 stable charges (4%).", "definitions": "Couplings are for H = S·A·I, with the state's whole spin S, and include the sign of the isotope's magnetic moment. The isotropic part a is the contact term. The axial part b is half of the dipolar principal value of largest size, so an axial tensor has a + 2b along its axis and a − b across it. At g = 2, 28.0 MHz splits a line by 1 mT. Vzz is the electric field gradient's principal value of largest size, and η is |Vxx − Vyy|/|Vzz|. In the methods other than HSE06, b and Vzz are from the principal values whose axes lie nearest to HSE06's. An atom's spin is the net spin, in electrons, of all the space that is nearer to it than to any other atom, so a vacancy's is shared among its neighbours. The parts by angular momentum are those within its PAW sphere, which misses much of a diffuse orbital and can take in some of a neighbour's. Places are in Å from the defect's middle. They and the axes are in the Cartesian frame of the primitive cell below. A small v is a vacancy.", "notes": ["Another state, with S = 3/2, was relaxed too, and in HSE06 lies 0.00 eV below this one, which is too close to tell which is the ground state.", "In HSE06 the opposed spins add to -1.24, with up to -0.79 on one atom. If that is a further unpaired electron, and not just polarisation, one determinant isn't a pure spin state, and these couplings lack the projection on to one, which can change them by a third or more.", "Spin lies in the d shell of Mn. Except in high-spin d⁵ and octahedral d³, the missing orbital term can change its couplings by up to a factor of three, or even their sign.", "The quadrupole coupling of Li may be somewhat too large. "], "structure_in_HSE06": {"in_words": "One Li lies on a 4-fold site of Ga, with 4 N at 1.93 to 2.43 Å. One Mn lies on a 4-fold site of Ga, with 4 N at 1.72 to 1.83 Å. Those two atoms are 3.01 Å apart.", "atoms_as_element_x_y_z_spin": ["Li 0.00 -0.94 1.17 -0.02", "Mn 0.00 0.94 -1.17 2.18", "N 0.00 1.07 0.55 -0.06", "N 0.00 -0.78 -1.76 -0.07", "N 1.49 1.81 -1.79 -0.06", "N -1.49 1.81 -1.79 -0.06", "N 1.66 -1.85 0.78 -0.02", "N -1.66 -1.85 0.79 -0.02", "N 0.00 -0.91 3.61 -0.79"]}, "spin_on_all_atoms_by_element": {"HSE06": {"Ga": 0.11, "Li": -0.02, "Mn": 2.18, "N": -1.27}, "DD-PBE0": {"Ga": 0.11, "Li": -0.02, "Mn": 2.04, "N": -1.14}, "r²SCAN": {"Ga": 0.13, "Li": -0.01, "Mn": 1.94, "N": -1.05}, "PBEsol": {"Ga": 0.12, "Li": -0.01, "Mn": 1.74, "N": -0.84}, "PBEsol on the mesh": {"Ga": 0.11, "Li": -0.01, "Mn": 1.73, "N": -0.82}}, "isotopes": {"⁵⁵Mn": {"I": "5/2", "γ/2π_MHz/T": 10.529, "Q_barn": 0.33, "natural_abundance_percent": 100.0, "tests_on_radicals": {"with pure d spin": {"all_electron_a_in_HSE06_MHz": -291, "VASP's_error_percent": {"HSE06": -9, "r²SCAN": 13, "PBEsol": 0}}}}, "⁷Li": {"I": "3/2", "γ/2π_MHz/T": 16.548, "Q_barn": -0.04, "natural_abundance_percent": 92.41, "tests_on_radicals": {"with s-like spin": {"all_electron_a_in_HSE06_MHz": 385, "VASP's_error_percent": {"HSE06": -5, "r²SCAN": -7, "PBEsol": -4}}}}, "¹⁴N": {"I": "1", "γ/2π_MHz/T": 3.078, "Q_barn": 0.02044, "natural_abundance_percent": 99.632, "tests_on_radicals": {"with s-like spin": {"all_electron_a_in_HSE06_MHz": 127, "VASP's_error_percent": {"HSE06": 2, "r²SCAN": 13, "PBEsol": 5}}, "with pure p spin": {"all_electron_a_in_HSE06_MHz": 26.2, "VASP's_error_percent": {"HSE06": 6, "r²SCAN": 67, "PBEsol": 22}}, "VASP's_error_in_b_in_HSE06_percent": 3}}, "⁶⁹Ga": {"I": "3/2", "γ/2π_MHz/T": 10.248, "Q_barn": 0.171, "natural_abundance_percent": 60.108, "tests_on_radicals": {"with s-like spin": {"all_electron_a_in_HSE06_MHz": 1783, "VASP's_error_percent": {"HSE06": -1, "r²SCAN": -3, "PBEsol": 0}}, "with pure p spin": {"all_electron_a_in_HSE06_MHz": -310, "VASP's_error_percent": {"HSE06": 22, "r²SCAN": 31, "PBEsol": 5}}, "VASP's_error_in_b_in_HSE06_percent": -2}}}, "about_the_shells": "No symmetry was imposed on the runs. The approximate point group has those of the crystal's operations that keep the nearby atoms within 0.07 Å (0.2 Å in a flexible network, if its bonds match), and the main spins and their couplings within 15%, in HSE06 or on a mesh if one was run. Spins and tensors are averaged over it, since the supercell and its k-point often have less symmetry than the defect. Where they split like nuclei by more than that, the group found is too low. A shell is the nuclei of one element that lie about as far from the defect's middle and whose principal values match within about 5% of the largest, by symmetry or by chance. Its values are their mean, and its place, neighbours and axis are those of one of them. Only the defect's own atoms, those with the most spin and the most strongly coupled are given, and none that lies nearly as close to the defect's image in the next cell. The values are for one frozen structure, whose spin can be gathered on fewer atoms than ESR finds. A real centre that hops or tunnels between like distortions shows their average, and one on another of the host's sites may differ.", "approximate_point_group": "Cs", "shells": [{"nucleus": "⁵⁵Mn", "count": 1, "role": "the defect's own and the one with the most spin in HSE06", "place_Å": "0.00 0.94 -1.17", "neighbours": "4 N at 1.72 to 1.83 Å", "spin_on_each_atom": {"HSE06": 2.184, "DD-PBE0": 2.043, "r²SCAN": 1.938, "PBEsol": 1.741, "PBEsol on the mesh": 1.727}, "spin_in_its_sphere_in_HSE06": {"s": 0.015, "p": -0.006, "d": 2.146}, "isotropic_a_MHz": {"HSE06": -150, "DD-PBE0": -160, "r²SCAN": -119, "PBEsol": -167, "PBEsol on the mesh": -166}, "core's_part_of_a_in_HSE06_MHz": -536, "axial_b_MHz": {"HSE06": -40.6, "DD-PBE0": -39.7, "r²SCAN": -36.2, "PBEsol": -37.7, "PBEsol on the mesh": -37.3}, "principal_values_in_HSE06_MHz": [-231, -149, -70.2], "quadrupole_coupling_eQVzz/h_MHz": {"HSE06": 14.5, "DD-PBE0": 13.9, "r²SCAN": 13.3, "PBEsol": 13.1, "PBEsol on the mesh": 13.1}, "η_in_HSE06": 0.74}, {"nucleus": "⁷Li", "count": 1, "role": "the defect's own", "place_Å": "0.00 -0.94 1.17", "from_the_nearest_atom_with_the_most_spin_Å": 3.01, "neighbours": "3 N at 1.93 to 2.11 Å", "spin_on_each_atom": {"HSE06": -0.02, "DD-PBE0": -0.019, "r²SCAN": -0.015, "PBEsol": -0.014, "PBEsol on the mesh": -0.015}, "spin_in_its_sphere_in_HSE06": {"s": 0.001, "p": -0.001}, "isotropic_a_MHz": {"HSE06": 8.84, "DD-PBE0": 9.4, "PBEsol": 5.86, "PBEsol on the mesh": 6.19}, "axial_b_MHz": {"HSE06": -2.61, "DD-PBE0": -2.54, "r²SCAN": -2.38, "PBEsol": -1.95, "PBEsol on the mesh": -2.01}, "principal_values_in_HSE06_MHz": [13.7, 9.16, 3.61], "quadrupole_coupling_eQVzz/h_MHz": {"HSE06": 0.35, "DD-PBE0": 0.34, "r²SCAN": 0.34, "PBEsol": 0.3, "PBEsol on the mesh": 0.3}, "η_in_HSE06": 0.89}, {"nucleus": "¹⁴N", "count": 1, "place_Å": "0.00 -0.91 3.61", "from_the_nearest_atom_with_the_most_spin_Å": 5.13, "neighbours": "3 Ga at 1.94 Å", "spin_on_each_atom": {"HSE06": -0.791, "DD-PBE0": -0.755, "r²SCAN": -0.715, "PBEsol": -0.534, "PBEsol on the mesh": -0.56}, "spin_in_its_sphere_in_HSE06": {"s": -0.02, "p": -0.518}, "isotropic_a_MHz": {"HSE06": -28.5, "DD-PBE0": -25.5, "r²SCAN": -49.5, "PBEsol": -16.5, "PBEsol on the mesh": -17.3}, "core's_part_of_a_in_HSE06_MHz": 36.9, "axial_b_MHz": {"HSE06": -36.4, "DD-PBE0": -35.1, "r²SCAN": -33.6, "PBEsol": -24.4, "PBEsol on the mesh": -25.6}, "principal_values_in_HSE06_MHz": [-101, 7.91, 7.86], "axis_of_b_in_HSE06": "0.00 0.03 1.00", "quadrupole_coupling_eQVzz/h_MHz": {"HSE06": 4.46, "DD-PBE0": 4.18, "r²SCAN": 3.77, "PBEsol": 2.21, "PBEsol on the mesh": 2.42}, "η_in_HSE06": 0.01}, {"nucleus": "⁶⁹Ga", "count": 1, "place_Å": "0.00 0.98 4.01", "from_the_nearest_atom_with_the_most_spin_Å": 5.19, "neighbours": "4 N at 1.93 to 1.95 Å", "spin_on_each_atom": {"HSE06": 0.004, "DD-PBE0": 0.004, "r²SCAN": 0.005, "PBEsol": 0.0, "PBEsol on the mesh": 0.0}, "spin_in_its_sphere_in_HSE06": {"s": 0.005, "p": 0.01, "d": -0.009}, "isotropic_a_MHz": {"HSE06": 97.9, "DD-PBE0": 93.4, "r²SCAN": 97.6, "PBEsol": 67.8, "PBEsol on the mesh": 69.6}, "axial_b_MHz": {"HSE06": -1.09, "DD-PBE0": -1.35, "r²SCAN": -1.11, "PBEsol": -1.95, "PBEsol on the mesh": -1.84}, "principal_values_in_HSE06_MHz": [99.8, 98.3, 95.8], "axis_of_b_in_HSE06": "0.00 0.96 0.28", "quadrupole_coupling_eQVzz/h_MHz": {"HSE06": 12.4, "DD-PBE0": 12.0, "r²SCAN": 11.2, "PBEsol": 9.53, "PBEsol on the mesh": 9.78}, "η_in_HSE06": 0.12}, {"nucleus": "⁶⁹Ga", "count": 2, "place_Å": "1.65 -1.86 4.01", "from_the_nearest_atom_with_the_most_spin_Å": 6.12, "neighbours": "4 N at 1.92 to 1.96 Å", "spin_on_each_atom": {"HSE06": 0.006, "DD-PBE0": 0.005, "r²SCAN": 0.007, "PBEsol": 0.002, "PBEsol on the mesh": 0.002}, "spin_in_its_sphere_in_HSE06": {"s": 0.005, "p": 0.011, "d": -0.008}, "isotropic_a_MHz": {"HSE06": 93.9, "DD-PBE0": 89.6, "r²SCAN": 93.2, "PBEsol": 68.7, "PBEsol on the mesh": 69.2}, "axial_b_MHz": {"HSE06": 0.33, "DD-PBE0": 0.51, "r²SCAN": 0.15, "PBEsol": 1.13, "PBEsol on the mesh": 1.1}, "principal_values_in_HSE06_MHz": [94.5, 93.8, 93.2], "quadrupole_coupling_eQVzz/h_MHz": {"HSE06": 15.4, "DD-PBE0": 15.1, "r²SCAN": 14.5, "PBEsol": 13.3, "PBEsol on the mesh": 13.4}, "η_in_HSE06": 0.35}, {"nucleus": "⁶⁹Ga", "count": 2, "place_Å": "1.63 1.87 1.38", "from_the_nearest_atom_with_the_most_spin_Å": 3.17, "neighbours": "4 N at 1.92 to 2.00 Å", "spin_on_each_atom": {"HSE06": 0.01, "DD-PBE0": 0.011, "r²SCAN": 0.012, "PBEsol": 0.013, "PBEsol on the mesh": 0.013}, "spin_in_its_sphere_in_HSE06": {"s": 0.004, "p": 0.007}, "isotropic_a_MHz": {"HSE06": 65.6, "DD-PBE0": 61.0, "r²SCAN": 68.2, "PBEsol": 62.9, "PBEsol on the mesh": 61.1}, "axial_b_MHz": {"HSE06": 4.33, "DD-PBE0": 4.83, "r²SCAN": 5.19, "PBEsol": 6.09, "PBEsol on the mesh": 5.97}, "principal_values_in_HSE06_MHz": [74.2, 61.9, 60.6], "axis_of_b_in_HSE06": "0.74 0.40 0.54", "quadrupole_coupling_eQVzz/h_MHz": {"HSE06": 24.5, "DD-PBE0": 24.4, "r²SCAN": 23.4, "PBEsol": 23.7, "PBEsol on the mesh": 23.8}, "η_in_HSE06": 0.39}, {"nucleus": "⁶⁹Ga", "count": 2, "place_Å": "1.57 3.72 -1.16", "from_the_nearest_atom_with_the_most_spin_Å": 3.2, "neighbours": "4 N at 1.93 to 2.02 Å", "spin_on_each_atom": {"HSE06": 0.008, "DD-PBE0": 0.008, "r²SCAN": 0.009, "PBEsol": 0.01, "PBEsol on the mesh": 0.01}, "spin_in_its_sphere_in_HSE06": {"s": 0.003, "p": 0.006}, "isotropic_a_MHz": {"HSE06": 53.1, "DD-PBE0": 51.0, "r²SCAN": 56.8, "PBEsol": 57.2, "PBEsol on the mesh": 57.9}, "axial_b_MHz": {"HSE06": 3.88, "DD-PBE0": 4.18, "r²SCAN": 4.46, "PBEsol": 5.14, "PBEsol on the mesh": 5.06}, "principal_values_in_HSE06_MHz": [60.9, 49.6, 48.9], "axis_of_b_in_HSE06": "0.15 0.93 0.33", "quadrupole_coupling_eQVzz/h_MHz": {"HSE06": 21.7, "DD-PBE0": 21.5, "r²SCAN": 20.7, "PBEsol": 20.5, "PBEsol on the mesh": 20.4}, "η_in_HSE06": 0.16}, {"nucleus": "⁶⁹Ga", "count": 2, "place_Å": "-3.20 0.90 -1.16", "from_the_nearest_atom_with_the_most_spin_Å": 3.2, "neighbours": "4 N at 1.92 to 2.03 Å", "spin_on_each_atom": {"HSE06": 0.008, "DD-PBE0": 0.008, "r²SCAN": 0.009, "PBEsol": 0.01, "PBEsol on the mesh": 0.01}, "spin_in_its_sphere_in_HSE06": {"s": 0.003, "p": 0.006}, "isotropic_a_MHz": {"HSE06": 52.7, "DD-PBE0": 50.7, "r²SCAN": 57.0, "PBEsol": 58.4, "PBEsol on the mesh": 56.5}, "axial_b_MHz": {"HSE06": 3.77, "DD-PBE0": 4.12, "r²SCAN": 4.5, "PBEsol": 5.16, "PBEsol on the mesh": 5.11}, "principal_values_in_HSE06_MHz": [60.2, 49.1, 48.7], "axis_of_b_in_HSE06": "0.90 0.34 -0.28", "quadrupole_coupling_eQVzz/h_MHz": {"HSE06": 24.6, "DD-PBE0": 24.4, "r²SCAN": 23.5, "PBEsol": 23.2, "PBEsol on the mesh": 23.2}, "η_in_HSE06": 0.22}], "agreement_between_methods": {"about": "Each is against HSE06. The overlap is 1 − Σ|s − s′|/Σ(|s| + |s′|) over all atoms, and is 1 where their spins are the same. The counts and the mean are over the shells above that have a principal value of 5 MHz or more in HSE06, and the mean is of the changes' sizes, in the principal value whose axis lies nearest to that of HSE06's largest.", "DD-PBE0": {"overlap_of_the_atoms'_spins": 0.95, "shells_with_the_same_sign_of_a": "8 of 8", "same_strongest_shell": true, "mean_change_in_the_largest_principal_value_percent": 4}, "r²SCAN": {"overlap_of_the_atoms'_spins": 0.91, "shells_with_the_same_sign_of_a": "7 of 7", "same_strongest_shell": true, "mean_change_in_the_largest_principal_value_percent": 8}, "PBEsol": {"overlap_of_the_atoms'_spins": 0.8, "shells_with_the_same_sign_of_a": "8 of 8", "same_strongest_shell": true, "mean_change_in_the_largest_principal_value_percent": 18}}, "host_crystal": {"space_group": "P6_3mc", "primitive_cell_Å": ["3.1839 0.0000 0.0000", "-1.5920 2.7574 0.0000", "0.0000 0.0000 5.1846"], "supercell_matrix": [[3, -1, 1], [-2, -3, 2], [1, -2, -2]], "nearest_image_Å": 12.6}, "run_times": ["a rough start in PBEsol or PBEsol+U, an HSE06 relaxation, and the couplings in HSE06 and then in the three other methods, and in PBEsol on a mesh, in VASP (156 atoms): 11,130 s on 32 vCPUs (Intel Xeon).", "a rough start in PBEsol or PBEsol+U and an HSE06 relaxation of the other state, in VASP (156 atoms): 5,895 s on 32 vCPUs (Intel Xeon)."]}